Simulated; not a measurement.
{"formula": "Zn2In2Se5", "space_group": "R3m", "property": "band gap under pressure", "method": {"name": "r²SCAN+rVV10, from cells of slightly less and more volume with the shape and atoms relaxed, at 0 K", "program": "dft", "known_error": "In our tests of r²SCAN on nine mostly stiff crystals without moments, the gap's dE/d ln V was on average 1.0 eV from the measured one and its dE/dP 7 meV per GPa, though a soft crystal's error per GPa can be many times that."}, "notes": ["Its molecules, chains or layers are only weakly bound to one another, so the modulus, and any slope per GPa, is rough."], "caution": "The crystal's structure or ground state is in some doubt; see the notes after the results.", "structure": {"cell": {"a": 4.03, "c": 48.187}, "sites": [["Zn", "3a", 0, 0, 0], ["Zn", "3a", 0, 0, 0.1702], ["In", "3a", 0, 0, 0.406], ["In", "3a", 0, 0, 0.5856], ["Se", "3a", 0, 0, 0.0967], ["Se", "3a", 0, 0, 0.2236], ["Se", "3a", 0, 0, 0.3519], ["Se", "3a", 0, 0, 0.4888], ["Se", "3a", 0, 0, 0.9512]], "relaxed_in": "r²SCAN+rVV10", "starting_structure": "a calculated one from the Alexandria database"}, "values": {"gap_slope_with_pressure_meV_per_GPa": 88.3, "gap_slope_with_log_volume_eV": -4.57, "least_direct_gap_slope_with_log_volume_eV": -4.57, "hydrostatic_bulk_modulus_GPa": 51.7}, "ground_state": {"method": "r²SCAN+rVV10", "program": "dft", "energy_above_hull_meV_per_atom": 72, "band_gap_eV": 0.15, "magnetic_order": "none"}, "notes_on_the_results": {"notes": ["With 1% less and more volume (steps of 0.01 in ln V), and the shape and atoms relaxed, the pressure changes by +0.54 and −0.50 GPa, which is a bulk modulus of 51.7 GPa. Each 1% of volume changes a by 0.30% and c by 0.40%.", "The r²SCAN+rVV10 gap changes by +47 meV when squeezed and by −44 meV when stretched, so dE/d ln V is −4.57 eV and dE/dP is 88.3 meV per GPa.", "The gap stays direct, so the least direct gap has nearly the same slope.", "The remaining notes are on the crystal's structure and ground state.", "In r²SCAN+rVV10, a gap as narrow as this crystal's is often half the real one, or less."]}, "run_times": {"this_property": ["r²SCAN+rVV10 relaxation in a fixed cell, 5 runs (9 atoms, 196 k-points): from 9 s (1 step) to 18 s (5 steps) on 16 vCPUs (AMD EPYC), summing to 68 s.", "r²SCAN+rVV10 single point with band energies, 3 runs (9 atoms, 121 k-points, bands at 88 k-points): 11 s each on 16 vCPUs (AMD EPYC), summing to 33 s.", "Together these used 27 vCPU-minutes."]}}